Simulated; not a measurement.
{"formula": "HgIn2IBr", "space_group": "C2/m", "property": "electric field gradients and quadrupole couplings", "method": {"name": "r²SCAN+rVV10", "program": "dft", "known_error": "These runs use's own PAW data, which differ from the ground state's."}, "notes": ["The gradients are for atoms at rest. Vzz is the tensor's principal value of largest size. A coupling is the size of eQVzz/h, for the isotope's tabulated quadrupole moment Q (Stone, IAEA, INDC(NDS)-0833, 2021). A site's number counts its element's sites in the structure's order.", "Spin–orbit coupling is left out, which can move the gradients at and beside Hg, In and I. In our tests it moved some heavy elements' by next to nothing, and Bi's in Bi₂Se₃ by over half.", "We haven't compared a gradient at Hg with measurement, so the known error doesn't cover it."], "caution": "Some of these results are doubtful; see the notes after them.", "structure": {"cell": {"a": 15.474, "b": 4.863, "c": 9.36, "beta": 99.62}, "sites": [["Hg", "4i", 0.0956, 0, 0.4849], ["In", "4i", 0.163, 0, 0.8251], ["In", "4i", 0.3239, 0, 0.653], ["I", "4i", 0.4691, 0, 0.2182], ["Br", "4i", 0.1685, 0, 0.134]], "relaxed_in": "r²SCAN+rVV10", "starting_structure": "a calculated one from the Alexandria database"}, "values": {"sites": {"Hg": {"Vzz_1e21_V_per_m2": -5.48, "asymmetry": 0.41, "Vzz_axis": "along a (towards a neighbouring Hg)", "isotope": "201Hg", "quadrupole_coupling_size_MHz": 51.3, "highest_NQR_line_MHz": 26.4}, "In1": {"Vzz_1e21_V_per_m2": -6.29, "asymmetry": 0.25, "isotope": "115In", "quadrupole_coupling_size_MHz": 117, "highest_NQR_line_MHz": 19.5}, "In2": {"Vzz_1e21_V_per_m2": -5.14, "asymmetry": 0.42, "isotope": "115In", "quadrupole_coupling_size_MHz": 95.9, "highest_NQR_line_MHz": 15.7}, "I": {"Vzz_1e21_V_per_m2": -26.5, "asymmetry": 0.29, "isotope": "127I", "quadrupole_coupling_size_MHz": 442, "highest_NQR_line_MHz": 130}, "Br": {"Vzz_1e21_V_per_m2": -15.0, "asymmetry": 0.89, "isotope": "79Br", "quadrupole_coupling_size_MHz": 112, "highest_NQR_line_MHz": 62.8}}}, "ground_state": {"method": "r²SCAN+rVV10", "program": "dft", "energy_above_hull_meV_per_atom": 94, "magnetic_order": "none"}, "notes_on_the_results": {"notes": ["Where the asymmetry is near 1, Vzz's sign and axis say little.", "The remaining notes are on the crystal's structure and ground state.", "At its size, the gap in r²SCAN+rVV10 is typically 20 to 40% too narrow, by our tests, and can be under half the real one."]}, "run_times": {"this_property": ["r²SCAN+rVV10 single point with electric field gradients (10 atoms, 120 k-points): 21 s on 4 vCPUs (Intel Xeon)."]}}